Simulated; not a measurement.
{"formula": "VGaAl2", "space_group": "I4/mmm", "property": "orbital make-up of the electronic states", "method": {"name": "r²SCAN, with Löwdin's projections of the states", "program": "our DFT code", "known_error": "In our tests on 61 crystals, our DFT code and VASP agreed within 0.05 eV on a centre and 1 point on a share nine times in ten, but another choice of orbitals often changes a share by 10 to 60% of itself, and typically moves a centre by 0.1 eV, or by 0.3 for an early metal's d and 0.7 for a metal's p."}, "notes": ["Our DFT code projects the states on free atoms' orbitals, made orthogonal by Löwdin's method, and our own script averages over energy, so counts and shares are approximate.", "A shell's centre is the mean energy of the middle 80% of its filled states, over all its element's atoms, and its marks are the means around their 10% and 90% points. Its count includes its share of the bonds, so a formally empty shell has one too.", "Energies are from the Fermi level, and states are counted down to −17 eV. A shell may have gaps between its marks, so its centre is a mean and needn't be a level. Weight in a distant band can pull a mark far out, and the centre too.", "Densities of states are of both spins, and are converged to about 5%, except beside narrow peaks and in dips. Those at the Fermi level are averaged over about 0.1 eV, so beside a steep edge they take in its tail.", "The rest of the states lies in shells that aren't named, such as most elements' outer s, or in no orbital, as between the atoms. Most metals' empty p shells aren't projected on, so their neighbours' counts and shares take in part of that weight."], "values": {"filled_shells": {"V 3d": {"electrons_per_atom": 4.2, "centre_eV": -1.57, "lower_mark_eV": -4.3, "upper_mark_eV": -0.4}, "Ga 4s": {"electrons_per_atom": 1.1, "centre_eV": -6.64, "lower_mark_eV": -10.3, "upper_mark_eV": -2.0}, "Ga 4p": {"electrons_per_atom": 2.2, "centre_eV": -4.32, "lower_mark_eV": -8.4, "upper_mark_eV": -1.6}, "Al 3p": {"electrons_per_atom": 2.2, "centre_eV": -4.16, "lower_mark_eV": -9.1, "upper_mark_eV": -1.2}}, "states_at_the_fermi_level_per_eV_per_atom": 0.13, "mean_states_per_eV_per_atom_in_ranges_from_the_fermi_level": {"−1.5 to 0 eV": 0.56, "−0.3 to 0 eV": 0.27, "0 to 0.3 eV": 0.078, "0 to 1.5 eV": 0.62}, "shares_at_the_fermi_level_percent": {"V 3d": 86, "Ga 4p": 6, "Al 3p": 5, "the rest": 4}, "states_at_the_fermi_level_per_eV_per_atom_of_its_element": {"V 3d": 0.45, "Ga 4s": 0.0, "Ga 4p": 0.031, "Al 3p": 0.012}}, "structure": {"cell": {"a": 3.726, "c": 8.302}, "sites": [["V", "2a", 0, 0, 0], ["Ga", "2b", 0, 0, 0.5], ["Al", "4d", 0, 0.5, 0.25]], "relaxed_in": "r²SCAN", "starting_structure": "a calculated one from the Alexandria database"}, "ground_state": {"method": "r²SCAN", "program": "our DFT code", "energy_above_hull_meV_per_atom": 2, "magnetic_order": "none"}, "notes_on_the_results": {"notes": ["Within 1.5 eV of the Fermi level the density of states, per eV and atom and averaged over about 0.1 eV, is highest (1.57) at +1.15 eV. It stays above half of that from +0.83 to +1.38 eV. Within 1.5 eV of the Fermi level it is lowest (0.074) at +0.20 eV."]}, "run_times": {"this_property": ["Our DFT code, r²SCAN single point with density of states (4 atoms, 11×11×11 k-mesh, 19×19×19 k-mesh for the density of states): 20 s on 4 vCPUs (AMD EPYC)."]}}